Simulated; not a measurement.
{"film": "amorphous In–Ga–Zn oxide (In:Ga:Zn = 1:2:1)", "defect": "an oxygen vacancy", "method": "Plane-wave PAW DFT in VASP 6.6.1, with the potentials In_d, Ga_d_GW, Zn, O and H, at 450 eV, in a periodic amorphous cell of about 72 metal atoms, made self-consistent at the one k-point (¼, ¼, ¼). Each run begins with a rough one in PBEsol, which in a charged cell gives a BRMIX warning, as it starts from neutral atoms. Every run is a single point at a structure that r²SCAN relaxed in our DFT code, in a cell that a learned potential had quenched. A defect's structure is a minimum from a search about one site. It needn't be the lowest there, nor its charge the stable one. The cell has one defect for about 100 O, and a uniform background cancels any charge. Its O are matched to the perfect film's by the least movement, which also names any vacant site, and a distance from the defect is from the nearest of that site and its H. The O K edge is the absorption of X-rays by one O's 1s electron, in the dipole approximation, as the mean of three polarisations. The cell is made self-consistent, without spin, with a whole 1s electron or half of one taken from that O and from the cell, in the meta-GGA r²SCAN or LAK. With that density held, the empty levels are found at four special k-points. A line's energy is its level, plus the cost in total energy of the whole hole in the same functional, plus one constant for each method, which puts crystalline ZnO's highest peak at 537.6 eV, the median of seven published spectra, which span 1.1 eV. Lines are Gaussians, 1 eV wide at half height, and there are no vibrations or excitations of a second electron. Everything is for 528 to 548 eV. The edge is where the cross-section first reaches 0.25 Mb, the mean energy is weighted by it, and a peak is a maximum that stands out by 3% of the highest. An initial-state shift is the depth of r²SCAN's 1s level with no hole, less the mean in the perfect cell. For that, the levels of the half of the atoms that lie furthest from the defect are aligned with the perfect cell's. The O is the hydroxyl's, or at a vacancy the one within 4 Å whose level the vacancy changes most, up or down. It's compared with the O at the same site of the perfect film. A film's spectrum would be the mean over all its O. In, Ga and Zn count as bonded to O within 2.65, 2.35 and 2.5 Å, and to H within 2.45, 2.2 and 2.25, and H to O within 1.3.", "film's_making": "The film is modelled by 8 cubic, periodic and stoichiometric cells of 171 atoms, with no surface and no hydrogen of their own. A learned potential cooled each from a melt, at 10 K/ps from 1,900 to 700 K, at no pressure. r²SCAN relaxed the cells to zero pressure, though a cube keeps a shear stress of about 1 GPa, and aged them: it put a vacancy (neutral, and +2) or a proton at each O, or a hydride beside each metal atom, relaxed, undid that and relaxed again, and kept any form that was over 0.04 eV lower with no O–O or metal–metal bond. A wider search can still find lower ones. A sputtered or ALD film isn't made so, and its structure may differ.", "known_errors": "At three sites in r²SCAN with a whole hole, a 3×3×3 mesh in place of the four k-points changed the cross-section by 1% on average, and moved the edge and peaks by at most 0.1 eV, though a faint peak can come or go. No larger cell was tried, and no second code has repeated a spectrum.", "lab_check": "Six measured peaks of crystalline β-Ga₂O₃, In₂O₃ and Mg(OH)₂ were compared with our nearest ones. On the scale that we had fixed beforehand, from the highest peaks of ZnO and MgO, r²SCAN's with a whole hole were 1.0 eV off on average, or 30% of the peaks' spacing, which misses our bar of 15%. That matched different peaks of MgO, so after seeing the spectra we set the scale here on ZnO alone. On it the miss is 0.5 eV (15%) with a whole hole in either functional, which is no fresh test. Half a hole does as well on the oxides, but gives no separate first peak in the hydroxide. The heights weren't checked, and we found no measured spectrum of a film like these or of a defect.", "series": "O K edges: oxygen vacancies in amorphous In–Ga–Zn oxide (In:Ga:Zn = 1:2:1)", "cell": {"name": "cell 4, site 84", "atoms_with_no_defect": "In18 Ga36 Zn18 O99", "side_Å": 12.97, "film's_density_g/cm³": 5.66}, "charge": "0", "metals_about_the_vacant_site_in_the_perfect_film": "Ga3", "atoms_within_4_Å_of_the_defect_or_described_below,_by_their_numbers_in_this_cell,_xyz_in_Å": "the vacant site: 0.00 0.00 0.00; Ga 53: 1.51 -0.10 -0.54; Ga 35: -0.24 -1.57 0.39; Ga 34: -1.34 1.96 0.07; O 86: 1.80 1.82 -0.42; O 100: -0.27 2.13 1.56; O 136: -2.01 -1.55 0.96; O 123: 1.58 -0.54 -2.33; O 147: -0.48 -2.74 -1.21; O 98: 0.75 -2.52 1.62; O 110: -0.62 2.63 -1.54; O 167: -2.93 1.04 -0.10; Ga 43: 1.55 2.55 1.28; O 151: -1.20 0.23 -3.02; O 159: 3.26 -0.60 0.05; Zn 63: -1.41 -1.63 -2.64; Zn 64: -3.27 -0.12 1.47; O 168: 2.54 1.28 2.19; Ga 49: 1.41 3.02 -1.80; O 102: -2.42 0.51 3.10; Zn 65: 1.40 -3.51 -1.27", "O": "atom 100", "is": "the most changed O within 4 Å", "neighbours_(and_how_many_O_each_metal_has)": "Ga at 1.84 Å (4 O), Ga at 1.89 Å (4 O), In at 2.17 Å (5 O)", "from_the_defect_Å": 2.66, "in_the_perfect_film": "Ga at 1.86 Å (4 O), Ga at 1.91 Å (4 O), In at 2.14 Å (5 O)", "moved_from_there_Å": 0.23, "initial-state_shift_in_r²SCAN_eV": 0.6, "of_which_the_change_from_the_perfect_film_eV": 0.37, "absorption_in_the_perfect_film": {"cross-section_in_Mb_at_every_0.5_eV_from_528_eV": {"r²SCAN, whole hole": "0.00 0.00 0.00 0.00 0.00 0.00 0.01 0.03 0.12 0.29 0.57 0.94 1.16 1.03 0.84 0.84 0.81 0.85 0.94 0.90 0.78 0.65 0.72 0.81 0.71 0.53 0.42 0.35 0.30 0.29 0.29 0.30 0.31 0.32 0.36 0.41 0.42 0.37 0.33 0.30 0.29", "r²SCAN, half a hole": "0.00 0.00 0.00 0.00 0.00 0.00 0.02 0.06 0.15 0.29 0.48 0.72 0.87 0.86 0.91 0.93 0.93 1.03 1.09 1.08 0.96 0.90 1.02 1.07 0.93 0.75 0.58 0.45 0.41 0.39 0.38 0.38 0.37 0.39 0.45 0.49 0.46 0.41 0.36 0.34 0.36", "LAK, whole hole": "0.00 0.00 0.00 0.00 0.00 0.00 0.01 0.04 0.14 0.31 0.59 0.93 1.10 0.99 0.87 0.87 0.81 0.84 0.90 0.84 0.72 0.63 0.71 0.80 0.69 0.50 0.38 0.32 0.28 0.28 0.28 0.30 0.32 0.33 0.36 0.40 0.40 0.36 0.31 0.28 0.28"}, "peaks_in_eV_(and_Mb)": {"r²SCAN, whole hole": "534.0 (1.17), 537.0 (0.94), 539.5 (0.81), 545.8 (0.43)", "r²SCAN, half a hole": "537.2 (1.10), 539.3 (1.08), 545.5 (0.49)", "LAK, whole hole": "534.0 (1.10), 536.9 (0.90), 539.5 (0.80), 545.8 (0.41)"}, "edge_eV": {"r²SCAN, whole hole": 532.41, "r²SCAN, half a hole": 532.37, "LAK, whole hole": 532.35}, "mean_energy_eV": {"r²SCAN, whole hole": 538.53, "r²SCAN, half a hole": 538.92, "LAK, whole hole": 538.47}}, "absorption_with_the_defect": {"cross-section_in_Mb_at_every_0.5_eV_from_528_eV": {"r²SCAN, whole hole": "0.00 0.00 0.00 0.00 0.00 0.00 0.01 0.05 0.17 0.44 0.86 1.02 0.88 0.75 0.73 0.79 0.77 0.74 0.86 0.89 0.79 0.66 0.61 0.64 0.69 0.74 0.64 0.49 0.38 0.35 0.35 0.34 0.31 0.31 0.33 0.36 0.39 0.37 0.33 0.30 0.28", "r²SCAN, half a hole": "0.00 0.00 0.00 0.00 0.00 0.00 0.02 0.07 0.18 0.39 0.78 0.97 0.83 0.72 0.78 0.84 0.81 0.88 0.96 0.98 0.94 0.88 0.85 0.82 0.87 0.94 0.85 0.64 0.52 0.50 0.46 0.40 0.37 0.38 0.40 0.45 0.45 0.41 0.36 0.33 0.35", "LAK, whole hole": "0.00 0.00 0.00 0.00 0.00 0.00 0.01 0.06 0.20 0.51 0.91 0.96 0.81 0.72 0.72 0.78 0.77 0.74 0.85 0.86 0.74 0.62 0.59 0.63 0.68 0.71 0.62 0.46 0.36 0.34 0.34 0.34 0.32 0.31 0.32 0.36 0.38 0.36 0.32 0.28 0.27"}, "peaks_in_eV_(and_Mb)": {"r²SCAN, whole hole": "533.4 (1.03), 535.7 (0.80), 537.3 (0.90), 540.4 (0.74), 546.1 (0.39)", "r²SCAN, half a hole": "533.5 (0.97), 535.5 (0.84), 537.4 (0.98), 540.5 (0.94), 545.7 (0.45)", "LAK, whole hole": "533.3 (0.98), 535.7 (0.80), 537.2 (0.88), 540.4 (0.71), 546.0 (0.38)"}, "edge_eV": {"r²SCAN, whole hole": 532.18, "r²SCAN, half a hole": 532.21, "LAK, whole hole": 532.12}, "mean_energy_eV": {"r²SCAN, whole hole": 538.59, "r²SCAN, half a hole": 538.93, "LAK, whole hole": 538.55}}, "change_from_the_perfect_film_eV": {"edge": {"r²SCAN, whole hole": -0.23, "r²SCAN, half a hole": -0.17, "LAK, whole hole": -0.23}, "mean energy": {"r²SCAN, whole hole": 0.06, "r²SCAN, half a hole": 0.01, "LAK, whole hole": 0.07}}, "run_times": ["r²SCAN ground state, with core levels and field gradients, in VASP, 2 runs (170 to 171 atoms): 414 to 1,137 s each on 16 vCPUs (AMD EPYC, Intel Xeon).", "r²SCAN single point with a core hole, and its absorption at that density, in VASP, 2 runs (170 to 171 atoms): 2,315 to 2,346 s each on 16 vCPUs (AMD EPYC, Intel Xeon).", "r²SCAN single point with half a core hole, and its absorption at that density, in VASP, 2 runs (170 to 171 atoms): 2,877 to 3,152 s each on 16 vCPUs (Intel Xeon).", "LAK single point with a core hole, and its absorption at that density, in VASP, 2 runs (170 to 171 atoms): 1,760 to 1,791 s each on 16 vCPUs (AMD EPYC, Intel Xeon).", "LAK ground state, with core levels and field gradients, in VASP, 2 runs (170 to 171 atoms): 567 to 635 s each on 16 vCPUs (Intel Xeon)."]}